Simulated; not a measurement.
{"formula": "SmRh3", "space_group": "P6_3/mmc", "property": "optical response and colour of a metal", "method": {"name": "r²SCAN", "program": "our DFT code", "known_error": "In our tests on 21 metals, its reflectance near 633 nm missed the measured one by 4 percentage points in the median, but by 19 to 28 in copper, TiN and AuAl₂, and in an earlier test by 38 in VN."}, "notes": ["The spectrum is that of independent particles, without local fields or spin–orbit coupling. The free electrons' damping isn't calculated, but taken as 0.1 eV. The transitions between bands are smeared by 0.1 eV, and their lifetimes, which would smooth peaks and dips, are left out.", "A reflectance is a flat surface's at normal incidence, and the colour is that of its mirror reflection in daylight. They and ε are means over polarisations. The film is free-standing and has that mean ε, and the sunlight is AM1.5G. The sphere is far smaller than the wavelength, and a value for a range is a mean over photon energy.", "The 4f electrons of Sm are held in the core, so every transition from or to them is missing.", "The lowest plasmon is taken as the first energy at which ε₁ rises through zero with an ε₂ under 2, or under 5 if that zero is sharp. The strongest peak of energy loss can lie far higher. Over 8 eV ε₁ often grazes zero, so the plasmon can be many eV wide, and another zero could have counted. Its energy hasn't been tested against measurement.", "The remaining notes are on the crystal's structure and ground state.", "Sm is calculated as trivalent, with its 4f electrons held in the core, so their moment and levels are left out. Its PAW file is pslibrary's, regenerated with an added f projector that was set by agreement with VASP."], "values": {"unscreened_plasma_energy_of_free_electrons_eV": 3.73, "least_unscreened_plasma_energy_over_polarisations_eV": 3.38, "polarisation_of_plasmon_and_onset": "across c", "lowest_plasmon_eV": 10.09, "interband_onset_eV": null, "reflectance_percent": {"450 nm": 59, "550 nm": 67, "633 nm": 67, "650 nm": 67}, "permittivity_at_633_nm": {"ε1": -11, "ε2": 31}, "interband_ε2": {"0.5 eV": 100, "0.75 eV": 64, "1 eV": 49, "1.25 eV": 45, "1.5 eV": 43, "2 eV": 30, "3 eV": 17, "5 eV": 7.7}, "plasmonic_quality_−ε1/ε2_at_633_nm": 0.37, "colour_CIELAB": {"L*": 85, "a*": 0, "b*": 6, "C*": 6}, "sunlight_absorbed_by_an_opaque_piece_percent": 33, "daylight_through_a_10_nm_film_percent": 17, "width_of_hyperbolic_range_eV": 0.0, "absorption_of_a_small_sphere_in_water_um2_per_um3": {"400 to 700 nm": 12, "700 to 1350 nm": 3.3}, "mean_interband_ε2_from_800_to_2500_nm": 56}, "structure": {"cell": {"a": 5.258, "c": 17.47}, "sites": [["Sm", "2c", "1/3", "2/3", 0.25], ["Sm", "4f", "1/3", "2/3", 0.0421], ["Rh", "2a", 0, 0, 0], ["Rh", "2b", 0, 0, 0.25], ["Rh", "2d", "1/3", "2/3", 0.75], ["Rh", "12k", 0.1669, 0.3338, 0.6274]], "relaxed_in": "r²SCAN", "starting_structure": "a calculated one from the Materials Project"}, "ground_state": {"method": "r²SCAN", "program": "our DFT code", "energy_above_hull_meV_per_atom": 0, "magnetic_order_without_4f_moments": "none"}, "notes_on_the_results": {"notes": ["The free electrons' plasma energy is 3.73 eV (3.9 across c and 3.4 along c). The plasmon is given for light polarised across c, where the crystal conducts best. With the transitions between bands, the lowest plasmon lies at 10.09 eV, where that polarisation's ε₁ rises through zero and ε₂, with the free electrons' part, is 0.89.", "For light polarised across c, the ε₂ of the transitions between bands is already over 1 at 0.3 eV, the lowest energy that is looked at, so no onset is given. A clear window, in which it stays under 1 just above the plasmon, is looked for only where the plasmon lies under 5 eV.", "At 633 nm, depending on the polarisation, it reflects 64% across c and 73% along c, a contrast of 9 points.", "The absorption of a small sphere of it in water has no strong, clear peak between 0.5 and 5 eV, but rises to 70 μm² per μm³ by 5 eV. The sphere's plasmon needs ε₁ near −3.5 and a small ε₂."]}, "run_times": {"this_property": ["Our DFT code, r²SCAN single point with independent-particle optics (24 atoms, 192 k-points, 432 bands, k·p interpolation between the k-points): 1.7 min on 16 vCPUs (AMD EPYC)."]}}